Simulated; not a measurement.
{"material": "amorphous Y₀.₇Sc₀.₃O₁.₀₉N₀.₂₇ on Ge", "family": "amorphous insulators on silicon, germanium and other cubic channels", "design": {"channel": "Ge", "host": "Y", "guest": "Sc", "share": 0.3, "nitrogen": 0.2}, "what": "band alignment of amorphous Y₀.₇Sc₀.₃O₁.₀₉N₀.₂₇ and Ge(001), as the mean of 10 stacks", "method": "A stack is periodic, with two abrupt interfaces on Ge(001), and has no native oxide, interlayer, hydrogen or fixed charge. The insulator has just enough extra anions to take the electrons of the faces' cut bonds. The insulator was melted and quenched between the faces by the learned potential PET-MAD, with every mass set to 25 u, under restraints that keep the channel whole, its back bonds free of anions, the anions apart and the film unpolarised. Then r²SCAN relaxed it for up to about eight steps at one k-point, with the channel's inner planes held, and lined up the two sides by the potentials at their atoms. The insulator's edges are medians over 6 cells of the glass alone, which PET-MAD quenched and r²SCAN relaxed. They are from PBE0 with 1/ε∞ of exact exchange, in one snapshot of PET-MAD's zero-point and 300 K vibrations. The channel's edges are HSE06's at r²SCAN's lattice, with the valence edge raised as spin–orbit coupling raises r²SCAN's. The code is our DFT code, but for the channel's lattice and spin–orbit shift and the glass's ε∞, which are VASP's. The optical permittivity is from r²SCAN in VASP.", "check_against_measurements": {"summary": "This method failed its check, against internal photoemission from one group on 12 channels and photoemission from seven groups on silicon. Between channels, a change in the insulator's conduction edge over the channel's valence edge was 0.68 eV off (root mean square), where 0.5 was allowed and predicting no change gives 0.70. A change of insulator was 0.69 eV off for electrons, against 0.64, and 0.87 for holes, against 0.92. Without silica, both were about twice as far off as predicting no change. Against internal photoemission, the conduction edges of insulators other than silica lay 0.5 eV too low on silicon, on average, and 0.5 eV too high on germanium. Barriers for holes were 0.7 eV too high on average, and Al₂O₃'s and HfO₂'s on silicon 0.9 to 2.3 eV too high. Nine of the alloy channels weren't compared, SiGe among them. The channel's gap, which the barrier for electrons subtracts, is unchecked, as are the density, the permittivity and the bonds.", "properties": {}}, "caveats": ["The potential feels no long-range field, and it sets where the ions near the interface end up, and so the interface's dipole. Melting eight pairs again in r²SCAN moved their mean barriers by up to 0.7 eV, and the standard errors leave that out.", "A stack has a gap if r²SCAN gives it over 0.3 eV at its one k-point. The others are averaged in, and the mean is unsound if they are the majority.", "By our own rule, a cell is partly crystallised if its cations' strongest Bragg peak is over half a perfect crystal's. Glassy ones have 0.15 to 0.4 of it, and some lie between.", "The hybrid's gaps of these glasses can miss those of real films by about 2 eV either way. Silica's is 9.9 eV against a measured 8.9 (Afanas'ev and Stesmans, 2000)."], "percent_of_stacks_with_a_gap": 50.0, "channel_gap_ev": 0.618, "values": {"electron_barrier_ev": 1.986, "hole_barrier_ev": 1.583, "insulator_gap_ev": 4.187, "density_g_cm3": 4.616, "optical_permittivity": 4.449}, "standard_errors_of_sampling": {"electron_barrier_ev": 0.183, "hole_barrier_ev": 0.122, "insulator_gap_ev": 0.148, "density_g_cm3": 0.029, "optical_permittivity": 0.026}, "standard_deviation_between_stacks_ev": 0.369, "with_the_glass_edges_from": {"r2scan": {"electron_barrier_ev": 1.511, "hole_barrier_ev": 0.807}, "hse06": {"electron_barrier_ev": 1.761, "hole_barrier_ev": 1.347}, "dielectric_dependent_pbe0_at_rest": {"electron_barrier_ev": 2.02, "hole_barrier_ev": 1.617}}, "partly_crystallised_but_counted_with_the_rest": {"stacks": "1 of 10", "cells_of_the_glass": "1 of 6"}, "definitions": "The barrier for holes is the channel's valence edge less the insulator's, and that for electrons is the insulator's conduction edge less the channel's. By our own rule, the glass's valence edge passes over one filled level for every 20 anions, which in oxides usually puts it 0.2 to 0.7 eV under the highest, and with nitrogen can put it further. Its conduction edge passes over up to as many empty levels that are spread over fewer than ten atoms.", "run_times": ["r²SCAN and HSE06 on the channel's crystal in our DFT code (8 atoms): 44 s on 16 vCPUs (Intel Xeon).", "melt, quench and vibrations of the glass with PET-MAD, 6 runs (104 atoms): 2,181 to 2,234 s each on 4 vCPUs (AMD EPYC).", "r²SCAN relaxation of the glass in our DFT code, 6 runs (104 atoms): 133 to 477 s each on 16 vCPUs (AMD EPYC, Intel Xeon).", "levels of the glass in our DFT code, once with HSE06 and twice with dielectric-dependent PBE0, 6 runs (104 atoms): 210 to 479 s each on 16 vCPUs (AMD EPYC, Intel Xeon).", "melt and quench of the insulator on the channel with PET-MAD, 10 runs (228 atoms): 838 to 1,680 s each on 16 vCPUs (AMD EPYC).", "r²SCAN relaxation of the stack in our DFT code, 10 runs (228 atoms): 310 to 1,048 s each on 16 vCPUs (AMD EPYC, Intel Xeon)."]}